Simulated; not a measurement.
{"formula": "SrSn3O4", "space_group": "P-62c", "property": "large polarons", "method": {"name": "r²SCAN, by Fröhlich's model and Feynman's solution of it, from the band masses, the Born charges and the vibrations at Γ", "program": "dft", "known_error": "In our tests on six simple semiconductors and halides, the electrons' coupling lay within 20% of the value that follows from measurements in five (listed by Devreese, arXiv:cond-mat/0004497) and was half of it in CuCl (whose measured phonon we took from memory), and holes, edges of d or f bands and compounds of Pb, Bi or Po weren't tested."}, "notes": ["Spin–orbit coupling is left out. Where an edge is made of the levels of Sn, other than s levels, it can change that carrier's mass severalfold, and the other values change with the mass.", "Masses are in electron masses, at the polar phonons' energy from each band edge, and α is the Fröhlich coupling. The model leaves out short-range forces, which can trap a carrier whatever its α.", "The remaining notes are on the crystal's structure and ground state.", "The gap in r²SCAN is typically 20 to 30% too narrow, by our tests."], "caution": "Some of these results are doubtful; see the notes after them.", "structure": {"cell": {"a": 7.501, "c": 5.97}, "sites": [["Sr", "2c", "1/3", "2/3", 0.25], ["Sn", "6h", 0.3423, 0.1632, 0.25], ["O", "2d", "2/3", "1/3", 0.25], ["O", "6g", 0.3898, 0, 0]], "relaxed_in": "r²SCAN", "starting_structure": "a calculated one, made by putting other elements into a structure from the Materials Project or the Crystallography Open Database and relaxing it with the learned potential PET-OMat"}, "values": {"electron_frohlich_coupling": null, "electron_polaron_binding_meV": null, "electron_polaron_mass_m_e": null, "hole_frohlich_coupling": null, "hole_polaron_binding_meV": null, "hole_polaron_mass_m_e": null, "mean_longitudinal_polar_phonon_meV": null}, "ground_state": {"method": "r²SCAN", "program": "dft", "energy_above_hull_meV_per_atom": 72, "magnetic_order": "none"}, "notes_on_the_results": {"notes": ["A vibration at Γ is imaginary, at 97i cm⁻¹, so the crystal would distort. That vibration's kinetic energy is 95% O.", "ε∞ is 5.77. What follows is for the undistorted crystal, and leaves out any vibration that stays imaginary with the long wave's own field. By the others, 1/ε∞ − 1/ε₀, as a mean over directions, is 0.110. The longitudinal polar modes that screen most lie between 14 and 76 meV. One mean stands for them only roughly. Of all this, only ε∞ counts as a value.", "Electrons, at Γ: the conductivity mass is 0.63, and α uses ⟨√m⟩² = 0.92. Summed over the polar modes, α is 1.99, and with a mean phonon of 42 meV the length √(ħ/2mω) is 9.9 Å. The polaron is bound by 86.0 meV, and its mass is 1.2. With the band's anisotropy, the coupling is taken to add to the polaron's mass as α = 2.93 would in a round band. By direction and band, the masses run from about 0.25 to 2.5 or more, so one mass stands for them only roughly. None of these numbers for the electrons counts as a value, since the crystal would distort.", "Holes, at Γ: the conductivity mass is 1.5, and α uses ⟨√m⟩² = 1.2, over 2 bands. Summed over the polar modes, α is 2.33, and with a mean phonon of 42 meV the length √(ħ/2mω) is 8.6 Å. The polaron is bound by 101 meV, and its mass is 2.5. With the band's anisotropy, the coupling is taken to add to the polaron's mass as α = 2.57 would in a round band. The bands' mixing, which is left out, would make the polaron heavier. By direction and band, the masses run from about 0.43 to 3.4 or more, so one mass stands for them only roughly. None of these numbers for the holes counts as a value, since the crystal would distort."]}, "run_times": {"this_property": ["r²SCAN DFPT Γ-point phonons, permittivity and Born charges with their ground state (16 atoms, 80 k-points, further k-points of its own for the field's response): 69 s on 16 vCPUs (AMD EPYC).", "r²SCAN single point with band energies (16 atoms, 36 k-points, bands at 42 k-points): 34 s on 4 vCPUs (AMD EPYC).", "Together these used 21 vCPU-minutes."]}}